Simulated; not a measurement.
{"formula": "Sr3Fe2ZrO9", "space_group": "P-3m1", "property": "electric field gradients and quadrupole couplings", "method": {"name": "r²SCAN+U (U = 2.5 eV on Fe)", "program": "dft", "known_error": "In our tests on 74 crystals, none a known magnet or with a U, 83 quadrupole couplings lay typically 10% from the measured ones, but small ones can be far off, and in four salts with nearly degenerate d orbitals Fe's Mössbauer splittings were mostly 1.6 to 3 times too large."}, "notes": ["The gradients are for atoms at rest. Vzz is the tensor's principal value of largest size. A coupling is the size of eQVzz/h, for the isotope's tabulated quadrupole moment Q (Stone, IAEA, INDC(NDS)-0833, 2021). A site's number counts its element's sites in the structure's order.", "The gradients are those of the magnetic state, whose order, uneven filling of the orbitals or slight distortion can give a site a gradient or an asymmetry that the structure's symmetry forbids. Where it makes a site's atoms differ, the largest is given. An NQR line leaves out the hyperfine field of that order, which would split it.", "The remaining notes are on the crystal's structure and ground state.", "r²SCAN+U can choose the wrong magnetic order, or give one to a crystal that really has none."], "caution": "Some of these results are doubtful; see the notes after them.", "structure": {"cell": {"a": 5.574, "c": 6.845}, "sites": [["Sr", "1a", 0, 0, 0], ["Sr", "2d", "1/3", "2/3", 0.3203], ["Fe", "2d", "1/3", "2/3", 0.8379], ["Zr", "1b", 0, 0, 0.5], ["O", "3e", 0.5, 0, 0], ["O", "6i", 0.1719, 0.8281, 0.6766]], "relaxed_in": "r²SCAN+U (U = 2.5 eV on Fe)", "starting_structure": "a calculated one from the Alexandria database"}, "values": {"sites": {"Sr1": {"Vzz_1e21_V_per_m2": 0.31, "asymmetry": 0.0, "isotope": "87Sr", "quadrupole_coupling_size_MHz": 2.3, "highest_NQR_line_MHz": 0.384}, "Sr2": {"Vzz_1e21_V_per_m2": 0.07, "asymmetry": 0.0, "isotope": "87Sr", "quadrupole_coupling_size_MHz": 0.501, "highest_NQR_line_MHz": 0.083}, "Fe": {"Vzz_1e21_V_per_m2": 0.34, "asymmetry": 0.0}, "Zr": {"Vzz_1e21_V_per_m2": -1.71, "asymmetry": 0.0, "isotope": "91Zr", "quadrupole_coupling_size_MHz": 7.29, "highest_NQR_line_MHz": 2.19}, "O1": {"Vzz_1e21_V_per_m2": 14.0, "asymmetry": 0.02, "Vzz_axis": "towards a neighbouring Fe", "isotope": "17O", "quadrupole_coupling_size_MHz": 8.69, "highest_NQR_line_MHz": 2.61}, "O2": {"Vzz_1e21_V_per_m2": 5.41, "asymmetry": 0.03, "Vzz_axis": "along its bonds to Fe and Zr", "isotope": "17O", "quadrupole_coupling_size_MHz": 3.35, "highest_NQR_line_MHz": 1.0}}}, "ground_state": {"method": "r²SCAN+U", "program": "dft", "energy_above_hull_meV_per_atom": 29, "magnetic_order": "ferromagnetic"}, "notes_on_the_results": {"notes": ["By Löwdin's projections, O1's p orbital along the axis of Vzz holds 1.46 electrons, and the two across it 1.77 each on average; O2's p orbital along the axis of Vzz holds 1.57 electrons, and the two across it 1.72 each on average. These counts move charge from anions to cations, so they compare only between sites with like neighbours, and to about 0.03 electron. In our tests such counts followed large changes of a gradient, but not always those of about 10%.", "At Sr1, Sr2, Fe and Zr, a coarser mesh of k-points may change the gradient by up to a quarter, or by 0.04 × 10²¹ V/m² where it is small.", "The remaining notes are on the crystal's structure and ground state.", "The Fe ions lie on a symmetry axis and, by a rough count from the net moment, may have their d level partly filled, and no run started from a Jahn–Teller distortion that alternates from ion to ion. So r²SCAN+U could have missed a gap that needs such a distortion, or an order of the orbitals or charges.", "The electrons with a U may settle in several states, and this is the lowest that a search found in this cell.", "The crystal comes out as a metal with its U, which suits insulators: a U favours moments, and an order of charges or orbitals that would open a gap can be missed."]}, "run_times": {"this_property": ["r²SCAN+U single point with electric field gradients, 2 runs (15 atoms, spin-polarised): 23 s (486 k-points) and 45 s (1,152 k-points) on 16 vCPUs (AMD EPYC).", "r²SCAN+U single point (15 atoms, 486 k-points, spin-polarised): 22 s on 16 vCPUs (AMD EPYC).", "Together these used 24 vCPU-minutes."]}}